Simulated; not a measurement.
{"formula": "RbAgRuBr6", "space_group": "C2", "property": "orbital make-up of the electronic states", "method": {"name": "r²SCAN+rVV10, with Löwdin's projections of the states", "program": "our DFT code", "known_error": "In our tests on 61 crystals, our DFT code and VASP agreed within 0.05 eV on a centre and 1 point on a share nine times in ten, but another choice of orbitals often changes a share by 10 to 60% of itself, and typically moves a centre by 0.1 eV, or by 0.3 for an early metal's d and 0.7 for a metal's p."}, "notes": ["Our DFT code projects the states on free atoms' orbitals, made orthogonal by Löwdin's method, and our own script averages over energy, so counts and shares are approximate.", "A shell's centre is the mean energy of the middle 80% of its filled states, over all its element's atoms, and its marks are the means around their 10% and 90% points. Its count includes its share of the bonds, so a formally empty shell has one too.", "Energies are from the valence-band top, and states are counted down to −12 eV, or −17 for Rb 4p and Br 4p. A shell may have gaps between its marks, so its centre is a mean and needn't be a level. Weight in a distant band can pull a mark far out, and the centre too.", "The shares of the highest filled and the lowest empty state are means over any states that are degenerate with them. Those within 0.3 eV can differ, since a flatter band nearby can outweigh that state.", "The rest of the states lies in shells that aren't named, such as most elements' outer s, or in no orbital, as between the atoms. Most metals' empty p shells aren't projected on, so their neighbours' counts and shares take in part of that weight.", "These states are calculated without spin–orbit coupling, which would split Br 4p and Rb 4p.", "The remaining notes are on the crystal's structure and ground state.", "Without a U, the gap in r²SCAN+rVV10 of a compound with moments on an open d shell can be several times too narrow.", "r²SCAN+rVV10 can choose the wrong magnetic order, or give one to a crystal that really has none."], "caution": "The crystal's structure or ground state is in some doubt; see the notes after the results.", "values": {"filled_shells": {"Rb 4p": {"electrons_per_atom": 6.0, "centre_eV": -10.19, "lower_mark_eV": -10.2, "upper_mark_eV": -10.1}, "Ag 4d": {"electrons_per_atom": 9.9, "centre_eV": -2.3, "lower_mark_eV": -3.7, "upper_mark_eV": -0.6}, "Ru 4d": {"electrons_per_atom": 6.5, "centre_eV": -3.11, "lower_mark_eV": -4.6, "upper_mark_eV": -0.5}, "Br 4p": {"electrons_per_atom": 5.4, "centre_eV": -2.48, "lower_mark_eV": -4.4, "upper_mark_eV": -0.7}}, "shares_within_0.3_eV_of_the_valence_band_top_percent": {"Br 4p": 57, "Ag 4d": 24, "Ru 4d": 18, "the rest": 2}, "shares_within_0.3_eV_of_the_conduction_band_bottom_percent": {"Ru 4d": 63, "Br 4p": 31, "Ag 4d": 3, "the rest": 2}, "shares_of_the_highest_filled_state_percent": {"Br 4p": 46, "Ru 4d": 41, "Ag 4d": 12, "the rest": 1}, "shares_of_the_lowest_empty_state_percent": {"Ru 4d": 64, "Br 4p": 30, "Ag 4d": 3, "the rest": 3}}, "structure": {"cell": {"a": 7.191, "b": 11.698, "c": 7.161, "beta": 91.46}, "sites": [["Rb", "2a", 0, 0, 0], ["Ag", "2b", 0, 0.6842, 0.5], ["Ru", "2b", 0, 0.3323, 0.5], ["Br", "4c", 0.1472, 0.485, 0.6905], ["Br", "4c", 0.1713, 0.1866, 0.6916], ["Br", "4c", 0.2385, 0.821, 0.7245]], "relaxed_in": "r²SCAN+rVV10", "starting_structure": "a calculated one from the Alexandria database"}, "ground_state": {"method": "r²SCAN+rVV10", "program": "our DFT code", "energy_above_hull_meV_per_atom": 81, "magnetic_order": "antiferromagnetic"}, "notes_on_the_results": {"notes": ["The highest energy at which Rb 4p holds most of the states is −10.13 eV, and the next band begins 5.30 eV above that.", "The remaining notes are on the crystal's structure and ground state.", "The crystal's relaxation began in space group P312 with 9 atoms in the primitive cell, and didn't keep that symmetry.", "The ground state leaves out spin–orbit coupling, which is strong on Ru, and can change or remove the moments, and with them the order and any gap."]}, "run_times": {"this_property": ["Our DFT code, r²SCAN+rVV10 single point with density of states (18 atoms, 80 k-points, 324-point k-mesh for the density of states, spin-polarised): 5.2 min on 16 vCPUs (Intel Xeon)."]}}